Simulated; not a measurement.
{"material": "amorphous Si₆₄C₃₆ at 2.618 g/cm³", "nominal_atomic_percent": {"C": 36.0, "Si": 64.0}, "how_its_cells_were_made": "Learned potentials (NEPs) cooled 6 melts of about 100 atoms (starting temperature 3400 to 3800 K) at 7.7 to 130 K/ps, at the stated density. Of several coolings of each, the amorphous one of lowest energy was annealed by the learned potential PET-MAD. The amorphous ones were 2 from NEP89 and 4 from the NEP fitted to PBEsol. VASP, in r²SCAN+rVV10 without spin, then relaxed each glass's atoms at 0 K. Springs hindered gas molecules from forming while it was hot. The density is an input. So fast a quench leaves far more dangling bonds than a real film has, and the composition may really crystallise or unmix.", "cell": "Number 5 of 6. One cell's values scatter about the glass's.", "atoms_in_the_cell": {"C": 36, "Si": 64}, "structure": {"method": "A learned potential's quench, last relaxed in r²SCAN+rVV10 by our DFT code.", "cubic_cell_side_angstrom": 11.225, "positions_angstrom": {"C": [[2.52, 8.91, 2.93], [4.92, 4.5, 10.19], [4.77, 2.39, 7.58], [10.03, 5.48, 0.53], [2.91, 6.93, 9.32], [2.11, 4.07, 11.16], [4.59, 11.05, 1.56], [4.0, 10.28, 8.08], [0.74, 6.25, 2.03], [3.41, 6.73, 0.85], [0.89, 9.32, 8.42], [5.88, 10.6, 9.89], [8.63, 8.44, 0.52], [2.7, 8.22, 6.21], [0.3, 7.94, 10.72], [7.86, 0.04, 0.87], [3.38, 6.43, 3.78], [7.11, 2.0, 9.7], [8.72, 10.18, 9.07], [6.09, 7.36, 2.43], [7.19, 4.41, 3.48], [4.91, 2.57, 4.52], [10.96, 9.33, 2.33], [10.99, 10.85, 10.96], [10.36, 4.06, 3.66], [7.09, 5.33, 0.59], [8.86, 2.86, 1.22], [8.96, 6.88, 3.11], [8.23, 1.43, 3.94], [6.5, 8.42, 7.5], [2.85, 9.73, 10.86], [5.99, 2.43, 1.3], [3.91, 1.58, 10.35], [5.54, 7.76, 10.37], [6.78, 0.14, 6.82], [4.5, 4.44, 2.09]], "Si": [[9.31, 9.02, 5.91], [2.87, 10.21, 1.5], [10.05, 4.64, 5.51], [5.77, 3.09, 6.05], [5.23, 2.67, 9.41], [0.08, 1.35, 10.14], [4.34, 1.59, 0.98], [2.35, 9.82, 7.28], [2.35, 7.06, 2.36], [3.58, 8.15, 4.49], [4.86, 0.47, 6.97], [7.82, 11.19, 2.83], [0.9, 9.41, 3.83], [2.09, 5.36, 4.62], [3.68, 7.96, 10.73], [4.55, 6.23, 2.32], [1.09, 3.42, 3.51], [6.99, 9.57, 6.07], [9.76, 7.14, 10.86], [0.34, 7.9, 1.28], [4.01, 11.0, 9.82], [5.49, 9.07, 8.9], [1.66, 0.89, 6.61], [7.51, 1.79, 0.45], [7.64, 1.57, 5.74], [0.13, 6.15, 7.32], [5.63, 4.13, 0.66], [5.79, 8.65, 3.96], [9.07, 10.19, 10.96], [0.38, 11.09, 1.52], [1.03, 7.49, 5.52], [6.16, 10.46, 0.51], [10.69, 2.41, 0.97], [0.51, 4.67, 0.74], [6.17, 5.98, 10.18], [9.32, 6.58, 8.6], [8.29, 8.59, 8.09], [8.84, 6.69, 5.05], [6.62, 8.25, 0.72], [3.27, 5.42, 10.6], [8.68, 3.08, 3.15], [9.1, 8.76, 2.42], [3.48, 6.79, 7.47], [7.21, 0.23, 8.82], [5.68, 3.32, 3.04], [10.28, 5.68, 2.55], [6.9, 5.16, 5.3], [7.34, 5.43, 8.29], [2.24, 4.89, 6.88], [8.65, 4.37, 0.1], [2.26, 2.48, 10.0], [9.31, 2.8, 6.99], [7.38, 5.99, 2.41], [4.14, 0.92, 4.69], [2.91, 3.45, 1.68], [1.11, 7.45, 9.07], [10.89, 1.2, 7.74], [2.85, 2.71, 7.65], [5.46, 10.82, 3.24], [0.98, 9.65, 10.25], [5.86, 6.71, 6.95], [10.36, 10.13, 7.88], [8.23, 3.41, 9.07], [1.68, 0.96, 4.27]]}}, "density": {"method": "It's an input.", "g_per_cm3": 2.62}, "pressure": {"method": "The static pressure at that density, in r²SCAN+rVV10 by our DFT code.", "known_error": "It was within 1.5 GPa of VASP's in 19 films. It depends on the quench, and isn't a prediction of a deposited film's stress.", "gpa": -7.0}, "thermal_conductivity": {"method": "Calculated by the harmonic theory of Allen and Feldman, in r²SCAN+rVV10 without spin, by our plane-wave PAW DFT code. That relaxed the cell's atoms again at its volume, to 0.003 eV/Å, and found its force constants by perturbation theory, at 500 eV and the k-point (¼, ¼, ¼). They were interpolated to 4×4×4 wavevectors. The long-ranged forces of the Born charges are left out in this cell, where the filled and empty levels at that k-point, which may be a defect's, lie within 0.5 eV, and the levels there are smeared by 0.05 eV. A mode's diffusivity sums its couplings to the others by the heat flux, and we gave that sum's delta function a Gaussian's standard deviation of 1.4 meV, which is four spacings of the lower half of the modes. The modes have Bose–Einstein statistics, and the structure is frozen at every temperature. Anharmonicity, the long free paths of sound waves, any electrons' heat and a film's interfaces are left out.", "known_error": "It failed its check, and can read far too low. For 17 films of silicon nitride, silicon and carbon at room temperature, it gave a median 0.7 of the measured value, and 0.4 to 1.0 for eight in ten. It told them apart no better than one constant does. Hydrogenated silicon came out at a third of the measured value, and a bulk diamond-like carbon at under a tenth. Three carbon films read 0.8 to 1.5 at room temperature, and 0.4 to 0.9 at 100 K.", "cautions": ["Some of these results are doubtful; see the notes after them."], "at_300_k_w_per_m_k": 0.954, "along_x_y_and_z_at_300_k_w_per_m_k": [0.961, 1.0, 0.903], "by_temperature_w_per_m_k": {"100 K": 0.458, "150 K": 0.673, "200 K": 0.81, "250 K": 0.897, "300 K": 0.954, "400 K": 1.02, "500 K": 1.06, "600 K": 1.08}, "notes_on_the_results": {"cautions": ["In this cell, halving or doubling the Gaussian changes the value at 300 K by 10%.", "In this cell, halving or doubling the Gaussian changes the value at 100 K by 21%."]}}, "run_times": ["r²SCAN+rVV10 relaxation, perturbation theory and Allen–Feldman sums in our DFT code (100 atoms): 630 s on 16 vCPUs (AMD EPYC)."]}